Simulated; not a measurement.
{"formula": "V12CrSi3", "space_group": "Pmmm", "property": "surface energy and work function", "of": {"face": "(1 0 0)", "terminations": ["V4Si2, with 2 V at 1.18 Å beneath it as cut", "2 V, with V4CrSi at 1.15 Å beneath it as cut"]}, "method": {"name": "r²SCAN on a slab", "program": "dft", "known_error": "In our r²SCAN tests on four faces of Fe and Ni, work functions were 0.25 to 1.0 eV too low, and Fe's mean surface energy matched measurement; other magnets' are untested."}, "notes": ["The slab was started in the crystal's magnetic order, and no other was tried at the face.", "The surface stress is rough: in our test on one face of a metal, it went from 0.8 to 1.9 N/m with the mesh and the thickness.", "The moments are sizes, for each element's outermost atoms, however deep those lie. Each is within a sphere whose radius is about 0.4 of its atom's shortest bond, so a change in that bond at the face changes the value by that alone.", "The cut breaks 41.0 V–V (2.36 to 2.89 Å), 22.8 V–Si (2.61 to 2.63 Å) and 4.6 V–Cr (2.60 Å) bonds per nm², for the two new faces together.", "The slab's two sides differ, so its energy and stress are their means, and any pair of numbers is in the order of the terminations.", "The slab is bare and stoichiometric. A learned potential (PET-OMat) chose its cut and starting positions, from which r²SCAN relaxed it, with its middle held. A reconstruction may have been missed, and no other thickness was tried.", "The remaining notes are on the crystal's structure and ground state.", "r²SCAN puts the magnetic metals Cr, Fe and Co too low in energy beside many of their compounds, so one that has been made can seem unstable, most of all where that element is among its competing phases.", "r²SCAN can give a metal moments that are too large, or that the real one lacks, and can choose the wrong order."], "structure": {"cell": {"a": 4.668, "b": 4.697, "c": 9.347}, "sites": [["V", "2i", 0.2534, 0, 0], ["V", "2j", 0.2523, 0, 0.5], ["V", "2r", 0, 0.5, 0.1216], ["V", "2r", 0, 0.5, 0.3724], ["V", "4v", 0.5, 0.2545, 0.2487], ["Cr", "1f", 0.5, 0.5, 0], ["Si", "1h", 0.5, 0.5, 0.5], ["Si", "2q", 0, 0, 0.2511]], "relaxed_in": "r²SCAN", "starting_structure": "a calculated one from the Alexandria database", "slab": {"atoms": 48, "thickness_A": 14.0, "surface_cell": {"a": 4.7, "b": 9.35, "gamma": 90.0}}}, "values": {"mean_surface_energy_J_per_m2": 2.57, "work_function_eV": [4.25, 3.65], "mean_tensile_surface_stress_averaged_over_directions_N_per_m": 2.2, "outer_atoms_move_out_from_slab_middle_A": [{"V": -0.14, "Si": -0.04}, {"V": 0.08}], "moment_within_spheres_of_topmost_atoms_μB": [{"Cr": 1.31}, {"Cr": 2.55}], "their_moment_within_spheres_in_the_crystal_μB": [{"Cr": 1.2}, {"Cr": 1.2}]}, "ground_state": {"method": "r²SCAN", "program": "dft", "energy_above_hull_meV_per_atom": 15, "magnetic_order": "ferrimagnetic"}, "notes_on_the_results": {"notes": ["Another cut of this face gives 2.58 J/m², as the mean of its two sides."]}, "run_times": {"this_property": ["The learned potential PET-OMat, first guess at the structure, which DFT may not use (16 atoms): 8 s on 4 vCPUs (AMD EPYC).", "The learned potential PET-OMat, screening and relaxations of candidate slabs, 3 runs (at most 96 atoms): from 49 s (1 face) to 4.3 min (15 faces) on 16 vCPUs (Intel Xeon), summing to 7.1 min.", "r²SCAN relaxation in a fixed cell, 6 runs (spin-polarised, cell with vacuum): from 2.5 min (32 atoms, 64 k-points, 5 steps) to 16 min (96 atoms, 16 k-points, 9 steps) on 16 vCPUs (Intel Xeon), summing to 51 min.", "r²SCAN single point, 11 runs (spin-polarised): from 49 s (16 atoms, 1,008 k-points) to 12 min (64 atoms, 81 k-points, cell with vacuum) on 16 vCPUs (Intel Xeon), summing to 48 min.", "Together these used 28 vCPU-hours.", "These runs were for 6 cuts of its faces together."]}}